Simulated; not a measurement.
{"material": "amorphous Co₇₉B₁₆Si₅", "nominal_atomic_percent": {"B": 16.0, "Co": 79.0, "Si": 5.0}, "how_its_cells_were_made": "The learned potential PET-OMat-S 1.0 cooled 4 melts of about 100 atoms (starting temperature 2300 to 2800 K) at 63 to 77 K/ps, with its pressure corrected to DFT's, to 45% of their starting temperature, and then to 300 K in a few ps. VASP, in r²SCAN at one k-point, with collinear spin from a ferromagnetic start, then relaxed each glass's atoms and volume at 0 K. So fast a quench leaves more disorder than a real glass has, and the composition may really crystallise or unmix.", "cell": "Number 1 of 4. One cell's values scatter about the glass's.", "atoms_in_the_cell": {"B": 16, "Co": 78, "Si": 5}, "structure": {"method": "A learned potential's quench, relaxed in r²SCAN by VASP.", "cubic_cell_side_angstrom": 9.967, "positions_angstrom": {"B": [[2.74, 7.45, 2.55], [5.61, 3.03, 7.21], [7.0, 6.11, 4.12], [4.0, 5.39, 6.22], [8.63, 1.15, 4.97], [9.89, 5.05, 1.25], [3.66, 0.43, 9.53], [5.6, 6.13, 6.97], [8.69, 8.5, 2.94], [6.88, 4.12, 1.54], [8.44, 8.17, 5.96], [4.61, 1.09, 0.98], [1.37, 9.23, 4.82], [0.97, 4.43, 8.32], [5.91, 8.03, 1.12], [4.78, 0.65, 4.16]], "Co": [[1.27, 5.79, 2.59], [5.71, 4.42, 5.63], [3.48, 5.64, 1.87], [3.17, 9.13, 3.73], [4.98, 2.7, 4.1], [3.17, 8.63, 8.88], [0.68, 5.08, 4.75], [4.84, 4.7, 8.07], [2.7, 7.05, 4.79], [0.87, 1.03, 5.87], [0.12, 5.99, 9.28], [5.16, 1.33, 6.31], [1.35, 4.07, 0.35], [6.42, 8.0, 7.01], [1.34, 0.04, 9.41], [2.69, 9.64, 1.39], [0.96, 8.09, 3.23], [5.63, 5.67, 0.67], [2.83, 1.12, 7.67], [5.22, 6.65, 5.07], [8.84, 7.32, 7.74], [8.04, 4.45, 4.87], [0.13, 9.52, 1.65], [9.37, 7.09, 1.55], [7.19, 2.91, 3.15], [8.86, 1.24, 2.71], [6.6, 3.63, 9.52], [0.54, 7.49, 5.83], [2.46, 9.07, 6.47], [5.55, 9.61, 9.86], [7.4, 7.53, 9.83], [6.82, 0.61, 3.81], [2.8, 6.05, 9.17], [9.51, 5.16, 6.86], [9.84, 9.55, 7.35], [4.85, 7.3, 2.96], [7.14, 6.95, 2.28], [4.83, 2.1, 8.93], [7.07, 5.79, 8.39], [9.53, 8.53, 9.6], [0.83, 2.14, 8.66], [3.97, 7.73, 0.86], [3.52, 1.41, 2.75], [7.48, 3.94, 7.18], [7.37, 0.05, 6.16], [9.56, 2.84, 4.73], [8.5, 4.97, 2.76], [4.9, 9.03, 5.35], [5.2, 7.24, 8.9], [2.03, 5.55, 6.82], [2.73, 3.52, 2.37], [9.01, 6.84, 4.13], [8.68, 3.11, 1.13], [5.25, 9.61, 2.37], [2.71, 3.52, 8.3], [7.64, 9.44, 8.47], [8.06, 5.36, 0.46], [1.13, 3.27, 6.56], [6.8, 1.53, 0.97], [3.47, 4.89, 4.27], [3.1, 1.05, 5.2], [1.23, 0.87, 3.42], [2.86, 2.03, 0.38], [7.64, 9.32, 1.43], [3.82, 7.24, 7.0], [9.02, 3.66, 8.85], [5.07, 3.06, 1.59], [9.0, 1.88, 7.05], [5.72, 4.94, 3.12], [1.6, 7.53, 0.75], [9.31, 9.36, 4.62], [7.01, 8.22, 4.37], [8.91, 1.02, 9.76], [6.97, 1.65, 8.17], [7.1, 2.38, 5.53], [3.65, 3.29, 6.22], [0.42, 3.44, 2.7], [7.5, 6.27, 6.05]], "Si": [[1.32, 7.63, 8.04], [4.86, 9.58, 7.67], [3.8, 4.15, 0.15], [0.8, 1.78, 1.16], [2.05, 2.94, 4.45]]}}, "density": {"method": "The volume that VASP's r²SCAN gave after the learned potential's quench.", "known_error": "Against 31 measured amorphous metals it was 3% high on average, and its root-mean-square error in a change was 9%.", "g_per_cm3": 8.24}}